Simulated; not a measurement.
{"title": "The residual resistivity of CaSi (CrB type) with a long-range order of 0.75", "composition, at.%": {"Ca": 50.0, "Si": 50.0}, "the perfect crystal": "CaSi (CrB type), Cmcm (63)", "series": ["The residual resistivity of CaSi (CrB type) as it loses its order", "The residual resistivity of silicides with a long-range order of about 0.75"], "method": "The Kubo–Greenwood formula, summed by our own script on the levels and velocities of plane-wave PAW DFT in VASP 6.6.1, in r²SCAN, PBEsol and LDA, all on structures that PBEsol relaxed at 400 eV on 2×2×2 k-points. Each method has one self-consistent run on each cell, on 8 other inequivalent k-points, at 400 eV, with a Gaussian smearing of 0.1 eV and the PBE PAW datasets Si and Ca_sv. The runs have no spin, and no moments were tried. A periodic cell conducts perfectly by itself, so each one's conductivity, as a mean over directions, was summed with an added scattering rate η of 0.1 to 0.5 eV (a Lorentzian's half width), and fitted to 1/(ρ + aη) + cη. The result is the cells' mean ρ, and the extrapolation is our own. The atoms are at rest, so it leaves out phonons, as well as grain boundaries, surfaces, spin–orbit coupling and localisation beyond the cell.", "structures found by": "Three supercells of different shapes each had 96 Ca and 96 Si sites. In each, 12 random atoms of each element swapped places. The long-range order is 1 less the shares of each element's sites that hold the other, so that 0 is random. Each cell was shaken and relaxed on the learned potential PET-MAD, and PBEsol then relaxed its atoms and its cell. The disorder is frozen in, and wasn't annealed. We didn't calculate whether the crystal would hold so much, or would hold it in this form, so a real film may instead have other defects, clusters or a second phase.", "our tests": "We compared about 680 of our results with about 3 defects for each 100 sites, in PBEsol, with the dilute limit by another method and program, which they needn't match exactly. In hosts with ample carriers, about 530 defects with no spin gave a median of 0.99 times that limit, with four fifths between 0.78 and 1.22 times, and all between 0.3 and 2.5. Another 70 weak scatterers, whose limit is under 5 µΩ·cm, gave 0.8 to 2.3 times, and 34 that were run with spin 0.2 to 1.9. In semimetals and other hosts with few carriers, 46 gave 0.1 to 3.3 times. That leaves out the cases that we call unresolved and ten whose guests lay in another place, and no larger amount was compared. The functionals share these errors, so their spread is no bound on them.", "lab check": "This method narrowly passed its lab check on crystals. r²SCAN (or PBEsol, for three with moments) was off by a factor of 1.32 on average, where our limit for passing is 1.35, against the measured residual resistivities of 21 crystals with 2 to 26% of vacancies or solutes. It gave 0.6 to 1.3 times the measured value, but 3.5 times for one nitride whose perfect crystal is unstable. It put in the right order all ten pairs that differ only in amount, and whose measured values differ by over 20%. None had interstitials or exchanged atoms, and none was of NiAl, TiN, Ru, Mo, Rh or Ir.", "doubts": ["Some of these results are doubtful; see the notes after them."], "results": {"r²SCAN": {"the residual resistivity, in µΩ·cm": 694, "the same from each cell alone, µΩ·cm": [682, 538, 862], "the same from η of 0.2 to 0.6 eV, µΩ·cm": 661, "the same for the perfect crystal, which should give zero, µΩ·cm": 3.5, "states at the Fermi level, per eV and atom": 0.31, "the perfect crystal's states there": 0.36, "energy over the perfect crystal, eV per atom": 0.214}, "PBEsol": {"the residual resistivity, in µΩ·cm": 536, "the same from each cell alone, µΩ·cm": [549, 429, 630], "the same from η of 0.2 to 0.6 eV, µΩ·cm": 513, "the same for the perfect crystal, which should give zero, µΩ·cm": 3.3, "states at the Fermi level, per eV and atom": 0.38, "the perfect crystal's states there": 0.46, "energy over the perfect crystal, eV per atom": 0.197}, "LDA": {"the residual resistivity, in µΩ·cm": 535, "the same from each cell alone, µΩ·cm": [547, 429, 629], "the same from η of 0.2 to 0.6 eV, µΩ·cm": 512, "the same for the perfect crystal, which should give zero, µΩ·cm": 3.4, "states at the Fermi level, per eV and atom": 0.39, "the perfect crystal's states there": 0.47, "energy over the perfect crystal, eV per atom": 0.204}}, "the methods' range, as % of their mean": 27, "each element's rough share of the states at the Fermi level within the atoms' spheres, in r²SCAN, %": {"Ca": 61, "Si": 39}, "the relaxed cells, in PBEsol": {"density, g/cm³": 2.35, "the perfect crystal's density, g/cm³": 2.45, "swelling over the perfect crystal with as many sites, % by volume (unsure by 0.5 points or more)": 4.6, "the largest principal strain of any cell against the perfect crystal, at equal volumes, % (unsure by up to 2 points)": 3.2, "rms move of the atoms from their sites, Å": 0.85, "shortest and typical distance from an atom of the first element to the nearest of the second, Å": {"Ca–Ca": [3.07, 3.46], "Ca–Si": [2.7, 2.94], "Si–Si": [2.3, 2.42]}}, "the first cell": {"vectors, Å": [[-4.659, -10.952, -12.142], [-4.31, -10.735, 11.812], [-15.621, 5.392, -0.189]], "atoms, Å": [["Si", -17.48, -13.56, 2.92], ["Si", -13.47, -5.09, -9.16], ["Si", -17.77, -17.04, 0.6], ["Si", -15.88, -10.31, -0.92], ["Si", -15.7, -11.57, -3.09], ["Si", -15.93, -9.29, 3.89], ["Si", -15.18, -9.96, 6.72], ["Si", -14.91, -11.25, 4.64], ["Si", -13.45, -6.33, -7.16], ["Si", -13.8, -4.74, -1.55], ["Si", -13.76, -6.39, -3.26], ["Si", -13.49, -4.5, 2.43], ["Si", -13.85, -6.02, 0.55], ["Si", -13.23, -6.01, 4.24], ["Si", -17.87, -15.46, -1.25], ["Si", -13.27, -5.6, 8.76], ["Si", -11.76, -0.96, -3.6], ["Si", -16.03, -9.87, -9.51], ["Si", -10.75, -0.84, 1.37], ["Si", -15.7, -10.29, -5.23], ["Si", -13.27, -15.65, 2.68], ["Si", -13.24, -17.03, 0.67], ["Si", -11.24, -10.21, -5.03], ["Si", -11.38, -11.63, -7.01], ["Si", -11.27, -9.93, -0.97], ["Si", -11.04, -11.57, -2.92], ["Si", -12.27, -6.89, 2.17], ["Si", -11.13, -10.34, 2.98], ["Si", -11.24, -11.55, 0.9], ["Si", -9.8, -6.85, 7.73], ["Si", -11.04, -10.42, 6.74], ["Si", -11.04, -11.87, 4.86], ["Si", -7.08, 0.92, -1.25], ["Si", -6.97, -0.77, -2.99], ["Si", -9.04, -4.83, -5.19], ["Si", -8.96, -6.33, -7.11], ["Si", -8.99, -6.15, -3.15], ["Si", -7.61, -4.14, 2.14], ["Si", -7.63, -6.33, 1.21], ["Si", -13.36, -15.62, -4.75], ["Si", -8.93, -6.24, 5.55], ["Si", -13.42, -15.4, -1.11], ["Si", -12.81, -17.13, -2.69], ["Si", -11.25, -10.18, -9.01], ["Si", -8.93, -12.82, -2.46], ["Si", -9.35, -16.24, -1.32], ["Si", -8.83, -17.12, -3.46], ["Si", -8.92, -15.52, 2.65], ["Si", -8.88, -17.17, 0.86], ["Si", -4.41, -4.75, -5.26], ["Si", -4.5, -6.22, -7.19], ["Si", -6.83, -10.3, -5.22], ["Si", -6.78, -11.74, -7.19], ["Si", -6.58, -9.77, -1.82], ["Si", -6.9, -11.68, -3.18], ["Si", -6.67, -10.17, 2.81], ["Si", -6.57, -10.14, 6.97], ["Si", -6.6, -11.47, 4.89], ["Si", -11.01, -17.76, -0.34], ["Si", -11.19, -19.98, -1.1], ["Si", -4.15, -2.52, -1.93], ["Si", -4.4, -8.96, -1.81], ["Si", -4.44, -4.81, -1.41], ["Si", -4.33, -6.28, -3.4], ["Si", -3.89, -1.61, 0.28], ["Si", -9.02, -15.58, -5.39], ["Si", -4.23, -5.97, 4.72], ["Si", -6.83, -10.21, -9.11], ["Si", -1.94, -0.41, 0.88], ["Si", -20.53, -7.94, -2.21], ["Si", -20.43, -10.28, -1.65], ["Si", -20.18, -11.71, -3.5], ["Si", -20.3, -9.86, 2.11], ["Si", -20.22, -11.49, 0.42], ["Si", -19.75, -9.54, 5.77], ["Si", -20.05, -11.19, 4.04], ["Si", -3.81, -8.72, -4.1], ["Si", -17.65, -4.44, -5.69], ["Si", -18.02, -6.16, -7.34], ["Si", -18.24, -4.8, -0.92], ["Si", -18.47, -6.76, -2.38], ["Si", -17.77, -4.37, 2.89], ["Si", -18.09, -5.94, 1.11], ["Si", -17.64, -8.35, 5.34], ["Si", -17.63, -4.56, 6.83], ["Si", -17.66, -5.89, 4.84], ["Si", -22.27, -15.53, -1.42], ["Si", -17.77, -6.09, 8.76], ["Si", -15.63, 0.62, -1.64], ["Si", -15.28, 1.23, 1.95], ["Si", -15.53, -0.7, 0.39], ["Si", -20.15, -10.2, -5.38], ["Si", -15.24, -0.86, 4.96], ["Si", -13.22, 2.48, 1.67], ["Si", -17.94, -4.65, -9.25], ["Si", -17.78, -6.06, -11.15], ["Ca", -8.79, 1.54, 1.11], ["Ca", -15.82, -7.18, -1.15], ["Ca", -15.54, -14.64, -2.95], ["Ca", -15.7, -6.73, 2.72], ["Ca", -15.66, -14.74, 0.79], ["Ca", -17.34, -10.99, 1.94], ["Ca", -15.44, -6.86, 6.67], ["Ca", -11.11, -4.03, -7.27], ["Ca", -17.57, -11.62, 5.53], ["Ca", -13.52, -9.41, -7.15], ["Ca", -13.82, -4.2, -5.12], ["Ca", -14.29, -1.8, -2.4], ["Ca", -13.6, -9.41, -3.08], ["Ca", -13.62, -1.28, 2.53], ["Ca", -13.64, -9.35, 1.05], ["Ca", -17.87, -12.43, -5.09], ["Ca", -12.97, -8.97, 4.68], ["Ca", -11.62, -5.05, 6.36], ["Ca", -18.04, -12.36, -1.37], ["Ca", -12.62, -8.52, 8.22], ["Ca", -15.35, -6.76, 10.75], ["Ca", -11.14, -3.96, -3.14], ["Ca", -12.79, 0.46, -0.32], ["Ca", -15.71, -6.95, -9.14], ["Ca", -12.0, -3.27, 0.29], ["Ca", -15.86, -7.1, -5.37], ["Ca", -10.22, -5.02, 3.13], ["Ca", -11.1, -1.25, 4.52], ["Ca", -13.17, -12.57, 2.83], ["Ca", -9.25, -9.61, -11.22], ["Ca", -11.28, -7.0, -5.14], ["Ca", -6.82, -3.94, 5.08], ["Ca", -11.56, -6.9, -1.21], ["Ca", -11.02, -14.76, -3.13], ["Ca", -11.02, -14.71, 0.61], ["Ca", -11.08, -14.89, 4.71], ["Ca", -15.59, -17.7, -1.44], ["Ca", -6.63, -3.96, -3.34], ["Ca", -13.37, -12.42, 6.76], ["Ca", -9.04, -9.43, -7.1], ["Ca", -9.67, -0.7, -1.55], ["Ca", -9.07, -9.26, -3.23], ["Ca", -8.79, -4.49, -0.56], ["Ca", -8.31, -1.57, 2.78], ["Ca", -9.62, -8.41, 1.49], ["Ca", -13.43, -12.44, -4.91], ["Ca", -8.93, -9.34, 5.1], ["Ca", -13.4, -12.27, -1.11], ["Ca", -8.87, -9.35, 8.97], ["Ca", -11.18, -7.12, -9.11], ["Ca", -4.96, -4.89, 1.57], ["Ca", -6.58, -1.81, -0.19], ["Ca", -4.23, -9.1, 8.92], ["Ca", -8.86, -12.3, 2.92], ["Ca", -8.82, -20.12, 0.71], ["Ca", -8.72, -12.38, 6.89], ["Ca", -4.57, -9.35, -7.06], ["Ca", -6.64, -7.18, -5.07], ["Ca", -6.56, -14.83, -7.28], ["Ca", -6.55, -6.95, -1.41], ["Ca", -6.92, -14.82, -3.43], ["Ca", -6.78, -7.16, 3.67], ["Ca", -7.04, -14.73, 0.33], ["Ca", -8.6, -11.09, -0.28], ["Ca", -6.54, -6.95, 7.15], ["Ca", -6.73, -14.58, 4.51], ["Ca", -2.07, -4.12, -3.4], ["Ca", -6.29, -11.49, 9.75], ["Ca", -5.26, -11.48, 0.12], ["Ca", -9.11, -12.39, -9.05], ["Ca", -4.5, -8.64, 1.31], ["Ca", -9.04, -12.5, -5.31], ["Ca", -4.39, -9.25, 5.0], ["Ca", -6.8, -7.12, -9.07], ["Ca", -2.02, -3.78, 0.38], ["Ca", -20.19, -14.73, -3.36], ["Ca", -19.81, -7.1, 3.17], ["Ca", -19.91, -14.63, 0.7], ["Ca", -19.88, -6.74, 6.62], ["Ca", -15.69, -3.69, -7.66], ["Ca", -18.08, -9.33, -7.41], ["Ca", -17.95, -1.57, -1.41], ["Ca", -17.95, -9.48, -3.34], ["Ca", -17.39, -1.37, 2.81], ["Ca", -18.55, -8.72, 0.02], ["Ca", -17.68, -1.48, 6.59], ["Ca", -22.38, -12.48, -1.5], ["Ca", -17.8, -9.19, 8.18], ["Ca", -14.85, 3.4, -0.71], ["Ca", -16.52, -4.54, -3.13], ["Ca", -17.55, -1.46, -5.57], ["Ca", -20.17, -6.9, -9.33], ["Ca", -15.84, -3.82, 0.63], ["Ca", -20.04, -6.83, -5.09], ["Ca", -15.34, -3.84, 4.77], ["Ca", -22.29, -12.29, 2.48]]}, "notes_on_the_results": {"doubts": ["Above about 300 µΩ·cm, localisation and the functionals' too small gaps matter, so the true value may be far higher.", "The perfect crystal has few or slow carriers, which so few k-points sample poorly, so with few or weak defects the value may be off severalfold.", "In the relaxation up to 31% of a cell's atoms on sites moved by over 0.6 Å, so the lattice has partly rebuilt itself, and the name says only how it began.", "A cell changed its shape by 3%, which a film's surroundings might not allow."]}, "run_times": ["relaxations with the learned potential PET-MAD, and not DFT, 4 runs (192 atoms): 21 to 130 s each on 4 vCPUs (Intel Xeon).", "PBEsol relaxation, in VASP, 9 runs (192 atoms): 603 to 8,785 s each on 32 vCPUs (AMD EPYC, Intel Xeon).", "r²SCAN single point with optical matrix elements, in VASP, 6 runs (192 atoms): 2,635 to 5,999 s each on 32 vCPUs (AMD EPYC, Intel Xeon).", "PBEsol single point with optical matrix elements, in VASP, 6 runs (192 atoms): 1,584 to 2,897 s each on 32 vCPUs (AMD EPYC).", "LDA single point with optical matrix elements, in VASP, 6 runs (192 atoms): 1,703 to 3,752 s each on 32 vCPUs (AMD EPYC, Intel Xeon)."]}